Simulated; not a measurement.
{"formula": "KZn(BH4)Cl2", "space_group": "P2_1/m", "property": "Seebeck coefficient against doping and temperature", "of": {"carriers": "holes"}, "method": {"name": "Boltzmann equation at a constant relaxation time, on r²SCAN's bands with spin–orbit coupling", "program": "The DFT code and BoltzTraP2 26.3.1", "known_error": "In our only tests with gaps over 1 eV in r²SCAN, on three oxides and TiCoSb, whose gaps reach 2.2 eV, it fell short of all 14 measured coefficients, typically by a third."}, "notes": ["BoltzTraP2 interpolated the bands from 189 k-points that symmetry leaves distinct, and misses further points near the edges by about 1 meV.", "Each mass is that of one parabolic band with as many holes and the same conductivity or Seebeck coefficient.", "While one sign of carrier conducts, the coefficient depends on how the relaxation time changes with energy, and not on its length. The second set of values has scattering in proportion to the density of states, which in doped crystals missed measurements by more, nearly always falling short, and sometimes had the wrong sign.", "Doping only moves the Fermi level in the static crystal's bands, which is crude at 10²¹ per cm³. Phonon drag and polarons are left out, and whether the crystal can be so doped or so heated isn't calculated.", "The remaining notes are on the crystal's structure and ground state.", "The gap in r²SCAN is typically 20 to 30% too narrow, by our tests."], "caution": "Some of these results are doubtful; see the notes after them.", "values": {"net_doping_per_cm3": [1e+18, 1e+19, 1e+20, 1e+21], "seebeck_coefficient_microvolt_per_K": {"300 K": [725, 527, 328, 120], "600 K": [761, 562, 364, 160], "900 K": [791, 593, 394, 195]}, "seebeck_coefficient_with_scattering_by_density_of_states_microvolt_per_K": {"300 K": [750, 551, 353, 145], "600 K": [764, 566, 366, 155], "900 K": [776, 578, 378, 172]}, "seebeck_coefficient_by_axis_microvolt_per_K": {"best conducting": {"300 K": [727, 529, 329, 121], "600 K": [755, 557, 357, 151], "900 K": [778, 579, 380, 178]}, "second": {"300 K": [674, 476, 279, 125], "600 K": [917, 719, 524, 345], "900 K": [938, 740, 541, 337]}, "third": {"300 K": [659, 461, 260, 52], "600 K": [868, 671, 478, 333], "900 K": [941, 743, 545, 350]}}, "conductivity_over_relaxation_time_1e18_per_ohm_m_s": {"300 K": [0.0055, 0.055, 0.55, 5.2], "600 K": [0.0047, 0.047, 0.47, 4.3], "900 K": [0.0037, 0.037, 0.37, 3.4]}, "conductivity_over_relaxation_time_by_axis_1e18_per_ohm_m_s": {"best conducting": {"300 K": [0.016, 0.16, 1.6, 15], "600 K": [0.014, 0.14, 1.3, 12], "900 K": [0.01, 0.1, 1.0, 9.1]}, "second": {"300 K": [0.0003, 0.003, 0.029, 0.18], "600 K": [0.0004, 0.004, 0.04, 0.47], "900 K": [0.00067, 0.0067, 0.068, 0.76]}, "third": {"300 K": [0.00019, 0.0019, 0.018, 0.09], "600 K": [0.00016, 0.0016, 0.016, 0.16], "900 K": [0.00024, 0.0025, 0.025, 0.27]}}, "fermi_level_below_the_valence_band_top_eV": {"300 K": [-0.17, -0.11, -0.05, 0.03], "600 K": [-0.37, -0.25, -0.13, 0.0], "900 K": [-0.6, -0.42, -0.24, -0.04]}, "conductivity_mass_in_electron_masses": {"300 K": [5.1, 5.1, 5.1, 5.4], "600 K": [6.0, 6.0, 6.0, 6.5], "900 K": [7.6, 7.6, 7.7, 8.3]}, "seebeck_mass_in_electron_masses": {"300 K": [6.0, 6.0, 5.9, 4.5], "600 K": [4.0, 4.0, 3.9, 3.4], "900 K": [3.3, 3.3, 3.3, 3.1]}, "highest_power_factor_over_relaxation_time_1e10_W_per_m_K2_s": {"300 K": 9.2, "600 K": 12, "900 K": 13}, "doping_at_that_power_factor_per_cm3": {"300 K": 5e+20, "600 K": 7e+20, "900 K": 1e+21}, "seebeck_coefficient_at_that_power_factor_microvolt_per_K": {"300 K": 185, "600 K": 191, "900 K": 195}, "gap_of_these_bands_eV": 5.69}, "structure": {"cell": {"a": 6.414, "b": 6.007, "c": 8.331, "beta": 103.99}, "sites": [["K", "2e", 0.0031, 0.25, 0.2756], ["Zn", "2e", 0.4917, 0.25, 0.6681], ["B", "2e", 0.7196, 0.25, 0.9087], ["H", "2e", 0.6386, 0.25, 0.0247], ["H", "2e", 0.9125, 0.25, 0.9356], ["H", "4f", 0.3414, 0.5761, 0.1722], ["Cl", "2e", 0.1441, 0.25, 0.6645], ["Cl", "2e", 0.5571, 0.25, 0.4162]], "relaxed_in": "r²SCAN", "starting_structure": "a calculated one from the Materials Project"}, "ground_state": {"method": "r²SCAN", "program": "dft", "energy_above_hull_meV_per_atom": 25, "magnetic_order": "none"}, "notes_on_the_results": {"notes": ["The holes are so heavy that they may hop rather than move in bands, which the calculation assumes.", "The bands have a gap of 5.69 eV, against a gap of 5.69 eV without spin–orbit coupling.", "Within 0.3 eV of their top, the valence bands have maxima at the zone-boundary point k = (0.5, 0, 0) (one valley), at Γ (one valley, 0.17 eV lower), at the zone-boundary point k = (0, 0.5, 0) (one valley, 0.23 eV lower), at Γ (one valley, 0.23 eV lower) and further off at other points. Here k is in the reciprocal axes of the conventional cell. Valleys with a barrier of under 15 meV between them count as one.", "The values without an axis are for grains of all orientations side by side. In so low a symmetry the axes are the conductivity's principal ones, which are found anew at each doping and temperature. It can conduct under 5% as well along the second and along the third as it does at best, so the coefficient there is of little use.", "The highest power factor is sought among the dopings of 10¹⁷ to 10²¹ per cm³ that give the coefficient the carriers' own sign, and leave the Fermi level within 0.5 eV of the gap. At 900 K it is still rising at one of those limits."]}, "run_times": {"this_property": ["r²SCAN+SOC single point with band energies, 3 runs (18 atoms, 36 k-points): from 11 s (bands at 40 k-points) to 36 s (bands at 146 k-points) on 16 vCPUs, summing to 68 s.", "BoltzTraP2, band interpolation and Boltzmann transport (18 atoms, 14 bands, 189 irreducible k-points): 7 s on 4 vCPUs (AMD EPYC).", "BoltzTraP2, band interpolation and search for valleys (18 atoms, 14 bands, 189 irreducible k-points): 3 s on 4 vCPUs (AMD EPYC).", "Together these used 19 vCPU-minutes."]}}